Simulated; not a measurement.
{"material": "amorphous SiO₂/largely crystalline HfO₂ with an oxide layer of 75% W and 25% Sr", "family": "dipole layers between amorphous silica and largely crystalline hafnia", "design": {"dopant": "W", "codopant": "Sr", "share": 25}, "added_cations_1e14_per_cm2": {"Sr": 1.81, "W": 5.44}, "method": "Learned potentials made this structure. NEP89 quenched the two films, and PET-MAD relaxed them, and then, with every mass set to 25 u, melted the middle of the stack at 5000 K, held it at 3200 K for 4.5 ps, cooled it to 1400 K in 9 ps and then to 100 K, and relaxed it. r²SCAN at 500 eV (PAW, Γ point, dipole correction) then relaxed it for up to 12 steps, towards 0.12 eV/Å. Atoms tagged 0 stayed where the potentials put them, and those tagged 2 moved as one body. The undoped stacks' and crystalline oxides' values were calculated beforehand in the DFT code, with the same PAW files. A threshold shift is the vacuum step of a blank, which is the same stack with a layer of HfO₂, less this stack's.", "check_against_measurements": "This method missed its check: for six elements, differences between mean shifts were 0.32 V off, where 0.25 was allowed and predicting no change gives 0.44. That supports a large change's direction, and not its size. The other quantities are unchecked. Measured with Sr alone, in other stacks: the most negative of five caps of unknown dose (Kirsch et al., Applied Physics Letters, 2008), whose shifts were 0.25 to 0.6 V in size (Sivasubramani et al., VLSI Symposium 2007). No measured shift was compared for W.", "limits": "There is no silicon channel, gate metal or fixed charge, and the layer was put at the interface by hand. The potentials have no explicit long-range electrostatics. PET-MAD's energies favour large dipoles more than r²SCAN's do, so it probably exaggerates differences between layers. The slab's free faces can set its gap. The melt's height is fixed by an assumed volume for each oxide, which the added thickness mostly repeats.", "note": "This is one small glass. Its step scatters from glass to glass by 0.6 to 1.2 V, depending on the layer, so only the mean of many is a prediction. A state's shares are as the DFT code divides it among the atoms, and another division would give other shares.", "zero_of_the_shifts": "The blank only adds HfO₂ to HfO₂, which should shift nothing, yet its vacuum step lies 0.26 ± 0.05 V from that of the stack with no layer, for an unknown cause. So the zero of these shifts is unsure by about that much, and those from the blank were mostly more negative than the measured ones.", "threshold_shift_of_all_cells_V": {"mean": -0.501, "standard_error": 0.077, "cells": 128, "mean_from_the_stack_with_no_layer": -0.236}, "r2SCAN": {"vacuum_step_hafnia_less_silica_eV": -0.866, "slab_gap_eV": 2.614, "highest_filled_state_shares": {"O": 0.94, "Si": 0.04, "Hf": 0.0, "W": 0.01, "Sr": 0.01}, "lowest_empty_state_shares": {"O": 0.39, "Si": 0.0, "Hf": 0.03, "W": 0.58, "Sr": 0.0}, "threshold_shift_V": -1.03, "largest_force_left_eV_per_angstrom": 0.115, "dopants": {"Sr": {"effective_coordination_number": 5.32, "oxygen_bond_angstrom": 2.523, "share_of_its_oxygens_on_Si": 0.42, "share_of_its_oxygens_on_Hf": 0.17}, "W": {"effective_coordination_number": 4.38, "oxygen_bond_angstrom": 1.82, "share_of_its_oxygens_on_Si": 0.21, "share_of_its_oxygens_on_Hf": 0.42}}, "Si_O_Si_bridges": 44, "oxygens_on_one_Si": 8, "O_O_bonds": 0}, "structure_from_the_learned_potentials": {"cell_angstrom": [10.5, 10.5, 30.0], "elements": "O O O O Si Si O Si Si Si Si O O Si O O O O Si O O O Si O O O Si Si O Si Si Si Si O O O O Si O O O Si O Si O O O O Si O O O O O O Si Si O Si O O O O O Si O O O O Si O O Hf O O O O O O O O O O O O O O Hf O Hf O Hf O O Hf O O O O O Hf Hf O Hf O O O O O Hf O Hf Hf Hf O Hf O Hf O Hf O O O O O O Hf Hf Hf O Hf O O O Hf Hf Hf O O O O Hf Hf O O O O W O O O O Sr O W O O W O O O O O W O O O Sr W O W O", "tags": "1110011010111111010010010010010001010111011110111000001101001110101001011121111211222112221122121211212122222221122212121212111222121121211211121111111111111111111111111111", "positions_angstrom": [[0.938, 3.326, 10.376], [0.406, 7.538, 12.851], [3.554, 4.356, 14.711], [1.158, 9.436, 7.142], [10.282, 9.322, 7.948], [6.293, 8.604, 13.663], [2.915, 8.13, 19.012], [3.871, 9.848, 6.456], [10.066, 2.745, 11.026], [7.702, 5.45, 6.408], [4.039, 0.128, 9.337], [4.645, 6.903, 10.86], [1.009, 5.833, 10.816], [0.21, 9.121, 13.196], [6.74, 8.94, 12.132], [9.814, 3.18, 12.535], [6.388, 6.367, 6.208], [10.187, 1.177, 10.793], [8.786, 3.986, 8.801], [4.925, 8.612, 6.286], [10.184, 4.815, 8.775], [4.45, 1.598, 8.778], [5.206, 7.167, 6.969], [9.507, 9.602, 12.21], [5.641, 7.363, 8.534], [8.546, 9.056, 5.368], [4.196, 7.412, 12.304], [4.771, 2.083, 7.264], [7.656, 3.997, 5.673], [1.046, 4.764, 9.611], [1.164, 9.407, 5.53], [3.706, 4.853, 7.864], [9.131, 0.048, 5.771], [4.819, 4.913, 9.064], [3.899, 6.18, 6.929], [8.66, 3.281, 10.257], [9.299, 10.493, 7.401], [0.085, 3.104, 13.98], [6.276, 1.034, 12.241], [5.268, 7.353, 13.509], [9.624, 7.906, 7.488], [9.452, 10.258, 10.727], [2.826, 6.613, 12.651], [5.98, 1.031, 13.908], [5.376, 10.102, 10.09], [0.422, 7.996, 5.122], [2.868, 0.214, 10.458], [6.872, 5.601, 10.449], [5.631, 6.243, 9.743], [3.931, 3.467, 7.033], [6.352, 2.299, 7.132], [4.395, 0.877, 6.221], [0.125, 0.099, 5.065], [2.744, 9.601, 5.271], [0.291, 9.258, 21.043], [2.526, 9.569, 11.546], [9.46, 7.758, 5.852], [1.892, 8.258, 10.82], [7.792, 2.586, 6.479], [8.871, 6.288, 5.632], [9.85, 1.895, 14.792], [7.888, 0.006, 10.377], [7.488, 8.206, 14.663], [8.246, 1.367, 5.489], [6.532, 10.242, 11.214], [8.867, 2.793, 7.69], [3.77, 3.598, 11.976], [2.251, 5.004, 8.563], [7.91, 5.144, 8.013], [1.495, 6.991, 11.787], [3.472, 9.816, 8.044], [10.222, 9.423, 9.563], [1.766, 2.286, 18.644], [0.29, 4.479, 14.675], [1.379, 9.403, 24.933], [5.526, 5.975, 20.843], [5.558, 8.635, 20.179], [8.482, 4.256, 19.302], [1.862, 8.372, 16.519], [6.622, 5.905, 24.935], [3.104, 9.437, 21.252], [5.952, 4.057, 19.25], [1.694, 7.653, 23.116], [9.437, 9.408, 24.883], [9.433, 5.912, 24.89], [0.168, 8.913, 18.379], [0.737, 3.579, 19.69], [5.474, 0.655, 24.504], [4.224, 4.162, 22.923], [8.066, 5.908, 23.413], [4.144, 6.035, 18.349], [4.095, 7.464, 20.772], [4.224, 0.655, 22.918], [6.949, 4.157, 23.12], [7.082, 5.751, 19.569], [6.948, 0.656, 23.119], [3.048, 5.781, 21.273], [4.18, 5.915, 24.881], [7.05, 8.927, 17.327], [0.196, 6.156, 20.369], [5.478, 4.157, 24.507], [4.342, 0.876, 20.8], [6.948, 7.657, 23.122], [4.374, 4.138, 20.726], [1.697, 0.655, 23.116], [9.476, 0.656, 22.929], [9.436, 2.406, 24.884], [6.623, 9.407, 24.935], [1.694, 4.159, 23.11], [2.812, 9.404, 23.399], [4.181, 9.408, 24.872], [9.55, 0.53, 20.863], [1.728, 9.697, 19.696], [0.231, 0.655, 24.51], [9.475, 4.159, 22.93], [5.473, 7.656, 24.508], [0.051, 9.317, 14.78], [0.232, 4.156, 24.511], [8.196, 9.448, 21.264], [0.229, 7.654, 24.514], [2.413, 5.847, 16.589], [1.378, 5.901, 24.934], [0.615, 0.914, 19.728], [1.378, 2.408, 24.927], [8.143, 7.622, 19.399], [3.1, 2.421, 21.308], [7.109, 9.47, 19.341], [2.814, 5.906, 23.402], [8.064, 9.407, 23.412], [4.181, 2.407, 24.872], [9.846, 4.388, 20.765], [6.622, 2.406, 24.931], [7.02, 1.812, 14.849], [3.061, 0.684, 19.215], [8.066, 2.406, 23.41], [9.536, 7.633, 20.834], [2.813, 2.408, 23.397], [5.639, 2.479, 21.118], [10.071, 2.432, 17.474], [9.476, 7.653, 22.929], [8.291, 5.905, 21.326], [3.694, 4.316, 17.154], [7.102, 2.381, 19.596], [4.223, 7.655, 22.92], [8.407, 3.763, 15.815], [2.131, 3.158, 16.878], [8.376, 0.592, 19.303], [6.753, 4.09, 15.109], [5.733, 9.989, 14.298], [6.933, 5.855, 15.186], [6.883, 6.232, 17.59], [1.613, 2.493, 13.534], [6.12, 3.474, 11.038], [5.882, 0.663, 19.469], [8.806, 1.824, 16.433], [9.175, 0.011, 16.611], [8.552, 2.394, 21.202], [3.269, 7.324, 17.295], [7.377, 2.066, 17.506], [9.26, 7.319, 16.574], [6.291, 3.879, 13.416], [3.89, 9.031, 12.228], [4.624, 7.836, 16.364], [0.364, 9.528, 16.674], [1.314, 0.427, 17.046], [3.44, 3.49, 18.986], [4.461, 1.698, 14.037], [0.023, 4.96, 16.887], [7.524, 7.454, 16.409], [1.502, 10.021, 12.71], [3.333, 3.07, 13.57], [5.458, 3.731, 16.304]]}, "structure_after_r2SCAN": {"cell_angstrom": [10.5, 10.5, 30.0], "elements": "O O O O Si Si O Si Si Si Si O O Si O O O O Si O O O Si O O O Si Si O Si Si Si Si O O O O Si O O O Si O Si O O O O Si O O O O O O Si Si O Si O O O O O Si O O O O Si O O Hf O O O O O O O O O O O O O O Hf O Hf O Hf O O Hf O O O O O Hf Hf O Hf O O O O O Hf O Hf Hf Hf O Hf O Hf O Hf O O O O O O Hf Hf Hf O Hf O O O Hf Hf Hf O O O O Hf Hf O O O O W O O O O Sr O W O O W O O O O O W O O O Sr W O W O", "tags": "1110011010111111010010010010010001010111011110111000001101001110101001011121111211222112221122121211212122222221122212121212111222121121211211121111111111111111111111111111", "positions_angstrom": [[0.916, 3.224, 10.291], [0.382, 7.433, 12.757], [3.502, 4.121, 14.673], [1.158, 9.436, 7.142], [10.282, 9.322, 7.948], [6.347, 8.425, 13.609], [2.929, 7.836, 18.926], [3.871, 9.848, 6.456], [10.054, 2.684, 10.999], [7.702, 5.45, 6.408], [4.045, 0.116, 9.332], [4.618, 6.841, 10.829], [1.036, 5.697, 10.834], [0.198, 9.002, 13.129], [6.743, 8.793, 12.066], [9.826, 3.118, 12.51], [6.388, 6.367, 6.208], [10.14, 1.115, 10.795], [8.786, 3.986, 8.801], [4.925, 8.612, 6.286], [10.184, 4.811, 8.769], [4.45, 1.598, 8.778], [5.206, 7.167, 6.969], [9.474, 9.52, 12.196], [5.641, 7.363, 8.534], [8.546, 9.056, 5.368], [4.187, 7.329, 12.287], [4.771, 2.083, 7.264], [7.656, 3.997, 5.673], [1.049, 4.69, 9.59], [1.164, 9.407, 5.53], [3.706, 4.853, 7.864], [9.131, 0.048, 5.771], [4.838, 4.896, 9.038], [3.899, 6.18, 6.929], [8.657, 3.257, 10.243], [9.299, 10.493, 7.401], [0.091, 2.934, 13.95], [6.286, 0.888, 12.208], [5.281, 7.214, 13.46], [9.624, 7.906, 7.488], [9.44, 10.184, 10.717], [2.824, 6.527, 12.643], [5.963, 0.845, 13.858], [5.374, 10.04, 10.05], [0.422, 7.996, 5.122], [2.882, 0.16, 10.46], [6.876, 5.568, 10.437], [5.64, 6.222, 9.73], [3.931, 3.467, 7.033], [6.352, 2.299, 7.132], [4.395, 0.877, 6.221], [0.125, 0.099, 5.065], [2.744, 9.601, 5.271], [0.278, 8.889, 20.934], [2.532, 9.472, 11.501], [9.46, 7.758, 5.852], [1.932, 8.146, 10.769], [7.792, 2.586, 6.479], [8.871, 6.288, 5.632], [9.842, 1.707, 14.718], [7.884, -0.118, 10.323], [7.528, 7.971, 14.594], [8.246, 1.367, 5.489], [6.537, 10.114, 11.171], [8.867, 2.793, 7.69], [3.76, 3.431, 11.92], [2.251, 5.004, 8.563], [7.91, 5.144, 8.013], [1.512, 6.893, 11.751], [3.472, 9.816, 8.044], [10.258, 9.386, 9.562], [1.815, 1.989, 18.649], [0.314, 4.281, 14.688], [1.388, 9.033, 24.872], [5.536, 5.651, 20.744], [5.537, 8.363, 20.177], [8.5, 3.92, 19.215], [2.014, 8.268, 16.398], [6.63, 5.535, 24.875], [3.086, 9.084, 21.2], [5.969, 3.71, 19.204], [1.702, 7.283, 23.056], [9.445, 9.038, 24.823], [9.442, 5.542, 24.83], [0.231, 8.666, 18.225], [0.756, 3.218, 19.724], [5.483, 0.285, 24.444], [4.232, 3.792, 22.862], [8.074, 5.538, 23.353], [4.152, 5.781, 18.278], [4.099, 7.112, 20.692], [4.232, 0.285, 22.857], [6.958, 3.787, 23.06], [7.09, 5.402, 19.473], [6.957, 0.286, 23.059], [3.065, 5.426, 21.21], [4.188, 5.545, 24.82], [7.101, 8.627, 17.278], [0.156, 5.802, 20.239], [5.486, 3.787, 24.447], [4.372, 0.498, 20.739], [6.956, 7.287, 23.062], [4.403, 3.785, 20.685], [1.706, 0.285, 23.055], [9.485, 0.287, 22.869], [9.444, 2.036, 24.824], [6.631, 9.037, 24.875], [1.703, 3.789, 23.05], [2.82, 9.034, 23.339], [4.189, 9.038, 24.812], [9.562, 0.18, 20.795], [1.748, 9.372, 19.646], [0.24, 0.285, 24.45], [9.484, 3.789, 22.87], [5.482, 7.286, 24.448], [0.084, 9.13, 14.716], [0.24, 3.786, 24.451], [8.198, 9.099, 21.204], [0.238, 7.284, 24.454], [2.424, 5.664, 16.504], [1.387, 5.532, 24.874], [0.643, 0.584, 19.689], [1.387, 2.039, 24.866], [8.136, 7.284, 19.348], [3.118, 2.045, 21.231], [7.11, 9.133, 19.291], [2.823, 5.536, 23.342], [8.072, 9.037, 23.351], [4.19, 2.037, 24.811], [9.822, 4.034, 20.713], [6.631, 2.036, 24.871], [7.005, 1.636, 14.788], [3.095, 0.342, 19.155], [8.075, 2.036, 23.35], [9.52, 7.27, 20.783], [2.822, 2.038, 23.337], [5.661, 2.116, 21.063], [10.046, 2.2, 17.43], [9.485, 7.284, 22.869], [8.281, 5.543, 21.264], [3.664, 4.083, 17.115], [7.109, 2.035, 19.53], [4.232, 7.285, 22.859], [8.377, 3.532, 15.793], [2.065, 2.981, 16.908], [8.398, 0.234, 19.235], [6.722, 3.835, 15.07], [5.793, 9.801, 14.266], [6.901, 5.607, 15.101], [6.891, 5.923, 17.515], [1.599, 2.3, 13.472], [6.112, 3.426, 11.014], [5.899, 0.332, 19.388], [8.809, 1.593, 16.372], [9.236, -0.206, 16.535], [8.566, 2.044, 21.133], [3.318, 7.103, 17.193], [7.367, 1.754, 17.442], [9.25, 6.973, 16.482], [6.215, 3.65, 13.383], [3.884, 8.948, 12.22], [4.734, 7.543, 16.308], [0.461, 9.37, 16.578], [1.369, 0.29, 16.973], [3.479, 3.199, 18.937], [4.429, 1.466, 13.978], [0.016, 4.711, 16.908], [7.526, 7.156, 16.328], [1.477, 9.91, 12.636], [3.324, 2.862, 13.503], [5.42, 3.491, 16.258]]}, "run_times": ["melt and quench of 2 cells with the learned potential PET-MAD, 64 runs (172 atoms): 2,326 to 5,954 s each on 4 vCPUs (AMD EPYC, Intel Xeon).", "r²SCAN relaxation, 128 runs (172 atoms): 147 to 1,812 s each on 16 vCPUs (AMD EPYC, Intel Xeon).", "HSE06 single point, 4 runs (172 atoms): 486 to 867 s each on 16 vCPUs (AMD EPYC, Intel Xeon)."]}